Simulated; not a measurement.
{"formula": "RbNa2SbBr6", "space_group": "R3", "property": "relaxed structure and formation energy", "method": {"name": "r²SCAN+rVV10", "program": "dft"}, "notes": ["A learned potential took the relaxation's first steps, and DFT finished it. No distortion of lower symmetry was looked for, except any that an order of spins or orbitals brings, so the crystal may be unstable against one.", "The values with spin–orbit coupling rest on a further run, with no atom moved. All the others leave it out.", "The hull is built from a list of measured and predicted phases of these elements, in the same method. Most of those were relaxed by a learned potential and then loosely by DFT, which in a few left the potential's cell as it was.", "A label such as Na1 counts that element's sites, in the structure's order.", "The formation energy is relative to bcc Rb, bcc Na, rhombohedral Sb and solid Br₂.", "Our list of phases has no other structure of this formula, so none was compared.", "The gap of a halide in r²SCAN+rVV10 is typically 25 to 35% too narrow, by our tests.", "With spin–orbit coupling a gap in r²SCAN+rVV10 is usually too narrow, so it needn't be nearer the real one than the gap without."], "values": {"formation_energy_eV_per_atom": -1.365, "energy_above_hull_meV_per_atom": 45, "cohesive_energy_eV_per_atom": 2.84, "band_gap_eV": 3.47, "gap_is_direct": false, "least_direct_gap_eV": 3.49, "density_g_per_cm3": 3.68, "volume_Å3_per_atom": 33.05, "magnetic_order": "none", "formation_energy_with_spin_orbit_eV_per_atom": -1.359, "band_gap_with_spin_orbit_eV": 3.16, "least_direct_gap_with_spin_orbit_eV": 3.16, "dimensions_of_bonding": 3, "is_polar": true, "nearest_neighbours_Å": {"Sb–Br": 2.77, "Na–Br": 2.88, "Rb–Br": 3.31}, "neighbours": {"Rb": "6 Br (3 at 3.31 and 3 at 3.52 Å) [RbBr₆ octahedron, angles 76 to 111°]", "Na1": "6 Br (3 at 2.91 and 3 at 2.94 Å) [NaBr₆ octahedron, angles 79 to 98°]", "Na2": "6 Br (3 at 2.88 and 3 at 3.04 Å) [NaBr₆ octahedron, angles 75 to 100°]", "Sb": "6 Br (3 at 2.77 and 3 at 2.89 Å) [SbBr₆ octahedron, angles 82 to 99°]", "Br1": "2 Na at 2.88 and 2.94 Å, 1 Sb at 2.89 Å and 1 Rb at 3.52 Å", "Br2": "1 Sb at 2.77 Å, 2 Na at 2.91 and 3.04 Å and 1 Rb at 3.31 Å"}, "shortest_distances_of_other_pairs_Å": {"Na–Sb": 3.91}, "lowest_mixture_of_other_formulas": [{"formula": "NaBr", "space_group": "Fm-3m", "share_of_atoms": 0.4, "formation_energy_eV_per_atom": -1.8, "structure_is_from": "the Materials Project"}, {"formula": "Rb3Sb2Br9", "space_group": "P2_1/c", "share_of_atoms": 0.35, "formation_energy_eV_per_atom": -1.288, "structure_is_from": "the Materials Project"}, {"formula": "RbSb2Br7", "space_group": "P-1", "share_of_atoms": 0.25, "formation_energy_eV_per_atom": -0.956, "structure_is_by_analogy": true}], "energy_above_that_mixture_meV_per_atom": 45}, "structure": {"cell": {"a": 7.512, "c": 20.288}, "sites": [["Rb", "3a", 0, 0, 0], ["Na", "3a", 0, 0, 0.199], ["Na", "3a", 0, 0, 0.7226], ["Sb", "3a", 0, 0, 0.5296], ["Br", "9b", 0.0065, 0.335, 0.1225], ["Br", "9b", 0.0944, 0.7434, 0.283]], "relaxed_in": "r²SCAN+rVV10", "before_relaxation": {"source": "a calculated one from the Alexandria database", "space_group": "R3", "cell": {"a": 7.705, "c": 20.939}, "sites": [["Rb", "3a", 0, 0, 0], ["Na", "3a", 0, 0, 0.197], ["Na", "3a", 0, 0, 0.7201], ["Sb", "3a", 0, 0, 0.5248], ["Br", "9b", 0.0128, 0.3399, 0.1193], ["Br", "9b", 0.0894, 0.73, 0.276]]}}, "notes_on_the_results": {"notes": ["Through its 6 Br, Na1 shares edges with 3 Sb, and corners with 6 Na (Na–Br–Na 128 to 154°). Through its 6 Br, Na2 shares a face with 1 Sb, and corners with 6 Na (Na–Br–Na 128 to 154°) and 3 Sb. Through its 6 Br, Sb shares a face with 1 Na, edges with 3 Na, and corners with 3 Na. That count leaves out Rb.", "No moments survive from a start with parallel spins.", "The band gap is indirect, from a point near k = (0.36, −0.29, 0.14) to the zone-boundary point k = (0, 0, 1.5). The least direct gap lies at a point near k = (0.42, −0.26, 0.16). Here k is in the reciprocal axes of the conventional cell."], "on_the_method": {"known_error": "On compounds with a large volume per atom in our tests, it missed measured formation enthalpies by 0.06 eV per atom and volumes by 1.7% on average. Its competing phases and elements may have used any of our builds. Put on one zero, their energies agreed within 0.13 meV per atom in nine of ten, but about one magnetic run in fifty ended in another state."}}, "run_times": {"relaxation_and_ground_state": ["The learned potential PET-MAD, first guess at the structure, which DFT may not use (10 atoms): 12 s on 4 vCPUs (AMD EPYC).", "r²SCAN+rVV10 single point, 3 runs (10 atoms): from 12 s (25 k-points) to 28 s (5×5×5 k-mesh) on 4 vCPUs (Intel Xeon), summing to 54 s.", "r²SCAN+rVV10 relaxation (10 atoms, 3×3×3 k-mesh, 8 steps): 20 s on 4 vCPUs (Intel Xeon).", "r²SCAN+rVV10 single point with band energies (10 atoms, 3×3×3 k-mesh, bands at 52 k-points): 8 s on 16 vCPUs (Intel Xeon).", "r²SCAN+rVV10 single point with band energies, 2 runs (10 atoms, 3×3×3 k-mesh): 11 s (bands at 34 k-points) and 27 s (bands at 30 k-points) on 4 vCPUs (Intel Xeon).", "r²SCAN+rVV10+SOC single point with band energies, 2 runs (10 atoms, 25 k-points): 5 s (bands at 11 k-points) and 16 s (with a search for the band edges over many further k-points) on 16 vCPUs.", "Together these used 16 vCPU-minutes."]}}